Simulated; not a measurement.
{"formula": "Bi2CrO6", "space_group": "P4_2/mnm", "property": "altermagnetism and spin splitting", "method": {"name": "r²SCAN", "program": "dft", "known_error": "Its classing of a given order agreed with a second analysis for all 137 antiferromagnets in our tests, so it is as sure as the calculated order and structure."}, "notes": ["In the calculated order, spins are opposed in half of the Cr–Cr pairs at 4.85 Å and in half at 6.01 Å. The real crystal's pattern can be another.", "The values leave out spin–orbit coupling.", "The remaining notes are on the crystal's structure and ground state.", "A non-collinear magnetic order, of which none was calculated, may be lower.", "Without a U, r²SCAN can turn an insulating oxide or halide with moments into a metal.", "r²SCAN can give a metal moments that are too large, or that the real one lacks, and can choose the wrong order."], "caution": "Some of these results are doubtful; see the notes after them.", "values": {"is_altermagnet": false, "largest_spin_moment_within_a_sphere_μB": 2.23, "best_other_order_less_best_altermagnet_meV_per_magnetic_atom": -1.7}, "structure": {"cell": {"a": 4.853, "c": 9.856}, "sites": [["Bi", "4e", 0, 0, 0.3338], ["Cr", "2a", 0, 0, 0], ["O", "4f", 0.2912, 0.2912, 0], ["O", "8j", 0.316, 0.316, 0.3466]], "relaxed_in": "r²SCAN", "starting_structure": "a calculated one from the Open Quantum Materials Database"}, "ground_state": {"method": "r²SCAN", "program": "dft", "energy_above_hull_meV_per_atom": 242, "magnetic_order": "antiferromagnetic"}, "notes_on_the_results": {"notes": ["It isn't an altermagnet, since a translation takes one spin's atoms to the other's, which makes the two spins' bands the same at every k-point. Of the orders that were searched, the best altermagnet lies within 4 meV per Cr of it, which is too close to rank. That compares the best order of each sort on the structure and k-points of the search's rougher runs, and so leaves out what each gains by relaxing.", "The remaining notes are on the crystal's structure and ground state.", "Another structure of this formula, one built by analogy with a form of Bi₂WO₆, in space group Aea2, lies 218 meV per atom below the crystal."]}}